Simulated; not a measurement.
{"formula": "La2Rh3PtGe4", "space_group": "P-4m2", "property": "orbital make-up of the electronic states", "method": {"name": "r²SCAN, with Löwdin's projections of the states", "program": "our DFT code", "known_error": "In our tests on 61 crystals, our DFT code and VASP agreed within 0.05 eV on a centre and 1 point on a share nine times in ten, but another choice of orbitals often changes a share by 10 to 60% of itself, and typically moves a centre by 0.1 eV, or by 0.3 for an early metal's d and 0.7 for a metal's p."}, "notes": ["Our DFT code projects the states on free atoms' orbitals, made orthogonal by Löwdin's method, and our own script averages over energy, so counts and shares are approximate.", "A shell's centre is the mean energy of the middle 80% of its filled states, over all its element's atoms, and its marks are the means around their 10% and 90% points. Its count includes its share of the bonds, so a formally empty shell has one too.", "Energies are from the Fermi level, and states are counted down to −12 eV, or −17 for La 5d, Ge 4s and Ge 4p. A shell may have gaps between its marks, so its centre is a mean and needn't be a level. Weight in a distant band can pull a mark far out, and the centre too.", "Densities of states are of both spins, and are converged to about 5%, except beside narrow peaks and in dips. Those at the Fermi level are averaged over about 0.1 eV, so beside a steep edge they take in its tail.", "The rest of the states lies in shells that aren't named, such as most elements' outer s, or in no orbital, as between the atoms. Most metals' empty p shells aren't projected on, so their neighbours' counts and shares take in part of that weight.", "The d shell of La is wide enough to take in part of the neighbours' states, so its weight in the filled states and at the Fermi level can be too high.", "The f shell of La is empty in the free atom, so its count is mixed in from other states, and its weight in the filled states and at the Fermi level depends much on the projection.", "These states are calculated without spin–orbit coupling, which would split Pt 5d."], "values": {"filled_shells": {"La 5d": {"electrons_per_atom": 2.1, "centre_eV": -2.7, "lower_mark_eV": -8.1, "upper_mark_eV": -0.3}, "La 4f": {"electrons_per_atom": 0.2, "centre_eV": -1.91, "lower_mark_eV": -5.2, "upper_mark_eV": -0.2}, "Rh 4d": {"electrons_per_atom": 8.4, "centre_eV": -2.72, "lower_mark_eV": -4.8, "upper_mark_eV": -1.1}, "Pt 5d": {"electrons_per_atom": 8.9, "centre_eV": -3.96, "lower_mark_eV": -5.5, "upper_mark_eV": -2.2}, "Ge 4s": {"electrons_per_atom": 1.4, "centre_eV": -9.1, "lower_mark_eV": -10.4, "upper_mark_eV": -3.9}, "Ge 4p": {"electrons_per_atom": 2.7, "centre_eV": -3.48, "lower_mark_eV": -6.4, "upper_mark_eV": -0.6}}, "states_at_the_fermi_level_per_eV_per_atom": 0.54, "mean_states_per_eV_per_atom_in_ranges_from_the_fermi_level": {"−1.5 to 0 eV": 0.58, "−0.3 to 0 eV": 0.66, "0 to 0.3 eV": 0.59, "0 to 1.5 eV": 0.45}, "shares_at_the_fermi_level_percent": {"Rh 4d": 31, "Ge 4p": 28, "La 5d": 23, "Pt 5d": 8, "La 4f": 2, "Ge 4s": 2, "the rest": 6}, "states_at_the_fermi_level_per_eV_per_atom_of_its_element": {"La 5d": 0.63, "La 4f": 0.067, "Rh 4d": 0.55, "Pt 5d": 0.41, "Ge 4s": 0.027, "Ge 4p": 0.38}}, "structure": {"cell": {"a": 4.279, "c": 10.245}, "sites": [["La", "2g", 0, 0.5, 0.2596], ["Rh", "1a", 0, 0, 0], ["Rh", "2g", 0, 0.5, 0.6253], ["Pt", "1b", 0.5, 0.5, 0], ["Ge", "1c", 0.5, 0.5, 0.5], ["Ge", "1d", 0, 0, 0.5], ["Ge", "2g", 0, 0.5, 0.8655]], "relaxed_in": "r²SCAN", "starting_structure": "a calculated one from the Alexandria database"}, "ground_state": {"method": "r²SCAN", "program": "our DFT code", "energy_above_hull_meV_per_atom": 52, "magnetic_order": "none"}, "notes_on_the_results": {"notes": ["Within 1.5 eV of the Fermi level the density of states, per eV and atom and averaged over about 0.1 eV, is highest (0.74) at −0.20 eV. Within 1.5 eV of the Fermi level it is lowest (0.29) at +1.40 eV."]}, "run_times": {"this_property": ["Our DFT code, r²SCAN single point with density of states (10 atoms, 256 k-points, 1,575-point k-mesh for the density of states): 39 s on 16 vCPUs (AMD EPYC)."]}}